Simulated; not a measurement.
{"formula": "GaN", "crystal": "GaN", "space_group": "P6_3mc", "property": "how much a point defect lowers the lattice thermal conductivity", "of": {"defect": "Co on Ga's site", "site": "2b (0.3333, 0.6667, 0)", "charge": 2, "unpaired_electrons": 0, "guest's_distance_from_that_site_in_r²SCAN_Å": 0.01, "masses_amu": {"Co": 58.9, "Ga": 69.7}, "1e20_per_cm3_as_percent_of_the_atoms": 0.11}, "series": ["Defects on Ga's site in GaN, at a charge of +2, as scatterers of heat", "Co on Ga's site in GaN, at each charge, as a scatterer of heat", "Co on Ga's site in different crystals, at a charge of +2, as a scatterer of heat"], "method": {"programs": "VASP 6.6.1 for the forces, phono3py 4.13 for three-phonon scattering and the Boltzmann equation, FourPhonon 1.3 for four-phonon scattering, and our own scripts for the sum over the three lowest branches, isotope scattering (by Tamura's formula), relaxations, force constants and T-matrix", "steps": ["The defect's spin and starting structure were taken from a separate search of ours in VASP, among several structures. By that search's energies in r²SCAN, set against HSE06's band edges, this is its stable charge for Fermi levels from 0 to 0.38 eV above the valence-band top, in a gap of 3.21 eV.", "It was relaxed in r²SCAN in supercells of 72 and 192 sites, and from r²SCAN's structure in HSE06 and in PBEsol in 72, each at that method's own lattice constants, in a uniform background charge. Since one k-point can distort a defect in the small supercell, r²SCAN relaxed it there with 3 symmetric ones, and the force that one alone then leaves was taken out of the other two methods' relaxations. Its distances and stretching constants are given for the large supercell in r²SCAN, and for the small one in the other two.", "In each of those, force constants were calculated for the guest and its first neighbours, and for any far-moved or spin-bearing atoms and their neighbours, by moves of ±0.02 Å, with symmetry used for equivalent atoms. In r²SCAN's small supercell that was done for the nearest 18 atoms, out to about the second neighbours, and every method takes the outer ones' part from there. HSE06 and PBEsol take the change from the small supercell to the large one from r²SCAN. Further out, to about 9 Å, the change in the force constants comes from the defect's strain and the pure crystal's third-order constants.", "Each phonon's rate of scattering is the T-matrix's, which holds to all orders for one defect in an endless crystal (after Mingo and others, 2010). It's averaged over the defect's orientations, multiplied by the concentration, and added to the phonon's other rates. A rate that is given for a frequency is a weighted mean over the phonons within about 12% of it, each scaled to it as the fourth power (or within about 20% and as the square, for the pure crystal's). So near a sharp resonance it can be far from the rate at that very frequency. Mass and bonds interfere, so their separate parts don't add up to the whole. A resonance here is a frequency at which one scattering channel's phase shift rises through an odd multiple of π/2, where that channel scatters as strongly as it can. It may be sharp or very broad, and is counted only if the shift goes on by at least 0.1π before it falls back. The shifts are found with the crystal's spectrum smoothed over about 0.2% of its highest frequency, so a resonance that needs a sharper feature of that spectrum, such as a flat band's edge, isn't counted. In 200 tests on coarser grids of frequencies and wavevectors, 96% gave the same result within 3%. In the others the lowest resonance moved by up to 60%, or was found on only one grid.", "The pure crystal was relaxed in each method, at 0 K and with no thermal expansion. HSE06's was relaxed in r²SCAN with the hybrid's change in the forces and stress added, as found in a supercell of 72 atoms.", "Its harmonic force constants come from moving each atom by ±0.02 Å, in r²SCAN in a supercell of 192 atoms. HSE06's and PBEsol's are those, plus the method's own difference from r²SCAN in 72 atoms. Each supercell has one k-point, away from Γ, and a cutoff of 420 eV. The dipoles' long-range part has VASP's Born charges in PBEsol, and the electronic permittivity in r²SCAN from our DFT code. It's multiplied by 1.05 in HSE06 and 0.91 in PBEsol, as fitted to their distant force constants.", "Its third- and fourth-order constants were fitted to the forces in small, randomly shaken supercells, in r²SCAN and in PBEsol. HSE06 has no fit of its own. It takes r²SCAN's, with the third order multiplied by 0.99, the ratio of the two methods' cubic forces in one shaken supercell.", "The conductivity is the lattice's alone, with three-phonon, four-phonon and natural isotope scattering, and is a mean over directions unless one is named. Relaxation times were summed over a mesh of 10,935 wavevectors, except in the three lowest branches, which our own script summed over 6,000 distinct ones that crowd towards Γ. There the three- and four-phonon rates are interpolated, with the three-phonon ones near Γ calculated on meshes two and four times as fine. For longer waves than were calculated, both are taken to fall as the square of the frequency. What the full solution of the Boltzmann equation adds to the relaxation times' result was taken from a mesh of 2,025 wavevectors, and the tunnelling between branches was added."], "known_error": "This method missed our pass mark against measurements at 300 K. For 11 impurities that give few free carriers, r²SCAN's added thermal resistivity is typically off by a factor of 1.6, either way, where the mark was 1.5. The worst three are off by 2.5 to 3, and the conductivity itself typically by 22%. Of 21 pairs of their samples that differ clearly, 15 are in the right order. A twelfth impurity gave no result. It's much worse for dopants that give free carriers. For five in Si, 3C-SiC and GaN, the measured added resistivity is typically four times r²SCAN's, and can be far more, probably because the carriers' own scattering is left out. So these values aren't those of a crystal with that many free carriers. The change in the force constants is cut off beyond the nearest atoms, in every method alike. Against r²SCAN's own forces for a frozen sound wave, on ten dopants, that put the bonds' part of the scattering off by about 10% in the middle of the acoustic band, and by a typical factor of 1.5 (2.7 at worst) at the lowest frequencies tested, either way. Against published calculations of 12 defects, r²SCAN's added resistivity is within 40% for nine. For three shallow dopants it's about two to four times smaller than theirs, which we haven't explained."}, "results": {"r²SCAN": {"mean_conductivity_at_300_K_without_free_carriers_W_per_m_K": {"pure": 236, "1e17 per cm³": 236, "1e18 per cm³": 234, "1e19 per cm³": 218, "1e20 per cm³": 157, "1e21 per cm³": 85.7}, "defects_per_cm3_that_lower_it_by": {"a tenth": 1.3e+19, "half": 3.3e+20}, "with_1e20_defects_per_cm3": {"fall_at_300_K_percent": 34, "added_thermal_resistivity_at_300_K_m_K_per_kW": 2.1, "conductivity_at_300_K_with_part_of_the_scattering_W_per_m_K": {"the change of mass alone": 224, "the change of the bonds alone": 159}, "other_conductivities_W_per_m_K": {"across c, at 300 K": {"pure": 234, "with_defects": 157}, "along c, at 300 K": {"pure": 241, "with_defects": 157}, "at 200 K": {"pure": 388, "with_defects": 255}, "at 400 K": {"pure": 169, "with_defects": 116}, "at 600 K": {"pure": 106, "with_defects": 77.5}, "with boundaries that limit free paths to 20 nm, at 300 K": {"pure": 21.3, "with_defects": 17.2}, "with boundaries that limit free paths to 100 nm, at 300 K": {"pure": 61.5, "with_defects": 40.5}, "with boundaries that limit free paths to 1000 nm, at 300 K": {"pure": 147, "with_defects": 87.2}}, "below_which_half_of_the_heat_is_carried_by_relaxation_times_at_300_K": {"frequency_THz": {"pure": 3.5}, "free_path_nm": {"pure": 350}}, "mean_scattering_rates_of_phonons_at_300_K_per_ns": {"1 THz": {"by_the_defects": 0.0086, "by_their_mass_alone": 0.0011, "by_their_bonds_alone": 0.0073, "in_the_pure_crystal": 1.3}, "1.5 THz": {"by_the_defects": 0.056, "by_their_mass_alone": 0.0056, "by_their_bonds_alone": 0.048, "in_the_pure_crystal": 2.2}, "2 THz": {"by_the_defects": 0.23, "by_their_mass_alone": 0.019, "by_their_bonds_alone": 0.2, "in_the_pure_crystal": 3.9}, "3 THz": {"by_the_defects": 2.0, "by_their_mass_alone": 0.11, "by_their_bonds_alone": 1.8, "in_the_pure_crystal": 12}, "4 THz": {"by_the_defects": 11, "by_their_mass_alone": 0.56, "by_their_bonds_alone": 11, "in_the_pure_crystal": 30}, "6 THz": {"by_the_defects": 53, "by_their_mass_alone": 3.8, "by_their_bonds_alone": 48, "in_the_pure_crystal": 27}}}, "lowest_resonance": "none up to 8 THz, below which over 90% of the pure crystal's heat is carried", "the_guest's_neighbours": [{"to": "4 N", "distance_Å": 1.82, "stretching_constant_eV_per_Å2": 10.3}], "Ga's_neighbours_in_the_pure_crystal": [{"to": "4 N", "distance_Å": 1.95, "stretching_constant_eV_per_Å2": 8.2}], "principal_stiffnesses_against_moving_that_atom_alone_eV_per_Å2": {"Co": [23.9, 24.4, 24.4], "Ga in the pure crystal": [18.7, 19.2, 19.2]}}, "HSE06": {"mean_conductivity_at_300_K_without_free_carriers_W_per_m_K": {"pure": 234, "1e17 per cm³": 234, "1e18 per cm³": 232, "1e19 per cm³": 216, "1e20 per cm³": 156, "1e21 per cm³": 84.7}, "defects_per_cm3_that_lower_it_by": {"a tenth": 1.3e+19, "half": 3.4e+20}, "with_1e20_defects_per_cm3": {"fall_at_300_K_percent": 33, "added_thermal_resistivity_at_300_K_m_K_per_kW": 2.1, "conductivity_at_300_K_with_part_of_the_scattering_W_per_m_K": {"the change of mass alone": 223, "the change of the bonds alone": 158}, "other_conductivities_W_per_m_K": {"across c, at 300 K": {"pure": 235, "with_defects": 158}, "along c, at 300 K": {"pure": 234, "with_defects": 154}, "at 200 K": {"pure": 390, "with_defects": 254}, "at 400 K": {"pure": 167, "with_defects": 115}, "at 600 K": {"pure": 104, "with_defects": 76.6}, "with boundaries that limit free paths to 20 nm, at 300 K": {"pure": 21.5, "with_defects": 17.2}, "with boundaries that limit free paths to 100 nm, at 300 K": {"pure": 60.9, "with_defects": 39.8}, "with boundaries that limit free paths to 1000 nm, at 300 K": {"pure": 144, "with_defects": 84.9}}, "below_which_half_of_the_heat_is_carried_by_relaxation_times_at_300_K": {"frequency_THz": {"pure": 3.4}, "free_path_nm": {"pure": 370}}, "mean_scattering_rates_of_phonons_at_300_K_per_ns": {"1 THz": {"by_the_defects": 0.01, "by_their_mass_alone": 0.001, "by_their_bonds_alone": 0.009, "in_the_pure_crystal": 1.2}, "1.5 THz": {"by_the_defects": 0.066, "by_their_mass_alone": 0.0054, "by_their_bonds_alone": 0.059, "in_the_pure_crystal": 2.1}, "2 THz": {"by_the_defects": 0.27, "by_their_mass_alone": 0.018, "by_their_bonds_alone": 0.25, "in_the_pure_crystal": 3.9}, "3 THz": {"by_the_defects": 2.2, "by_their_mass_alone": 0.1, "by_their_bonds_alone": 2.0, "in_the_pure_crystal": 12}, "4 THz": {"by_the_defects": 11, "by_their_mass_alone": 0.5, "by_their_bonds_alone": 11, "in_the_pure_crystal": 30}, "6 THz": {"by_the_defects": 57, "by_their_mass_alone": 3.7, "by_their_bonds_alone": 52, "in_the_pure_crystal": 29}}}, "lowest_resonance": "none up to 8 THz, below which over 90% of the pure crystal's heat is carried", "the_guest's_neighbours": [{"to": "4 N", "distance_Å": 1.8, "stretching_constant_eV_per_Å2": 10.5}], "Ga's_neighbours_in_the_pure_crystal": [{"to": "3 N", "distance_Å": 1.94, "stretching_constant_eV_per_Å2": 8.1}, {"to": "1 N", "distance_Å": 1.95, "stretching_constant_eV_per_Å2": 7.6}], "principal_stiffnesses_against_moving_that_atom_alone_eV_per_Å2": {"Co": [25.4, 26.0, 26.0], "Ga in the pure crystal": [18.4, 19.4, 19.4]}}, "PBEsol": {"mean_conductivity_at_300_K_without_free_carriers_W_per_m_K": {"pure": 221, "1e17 per cm³": 221, "1e18 per cm³": 219, "1e19 per cm³": 204, "1e20 per cm³": 148, "1e21 per cm³": 80.5}, "defects_per_cm3_that_lower_it_by": {"a tenth": 1.4e+19, "half": 3.4e+20}, "with_1e20_defects_per_cm3": {"fall_at_300_K_percent": 33, "added_thermal_resistivity_at_300_K_m_K_per_kW": 2.2, "conductivity_at_300_K_with_part_of_the_scattering_W_per_m_K": {"the change of mass alone": 210, "the change of the bonds alone": 150}, "other_conductivities_W_per_m_K": {"across c, at 300 K": {"pure": 220, "with_defects": 148}, "along c, at 300 K": {"pure": 223, "with_defects": 148}, "at 200 K": {"pure": 367, "with_defects": 241}, "at 400 K": {"pure": 157, "with_defects": 109}, "at 600 K": {"pure": 97.0, "with_defects": 72.4}, "with boundaries that limit free paths to 20 nm, at 300 K": {"pure": 20.6, "with_defects": 16.6}, "with boundaries that limit free paths to 100 nm, at 300 K": {"pure": 58.6, "with_defects": 38.8}, "with boundaries that limit free paths to 1000 nm, at 300 K": {"pure": 138, "with_defects": 82.5}}, "below_which_half_of_the_heat_is_carried_by_relaxation_times_at_300_K": {"frequency_THz": {"pure": 3.4}, "free_path_nm": {"pure": 350}}, "mean_scattering_rates_of_phonons_at_300_K_per_ns": {"1 THz": {"by_the_defects": 0.01, "by_their_mass_alone": 0.0012, "by_their_bonds_alone": 0.0089, "in_the_pure_crystal": 1.3}, "1.5 THz": {"by_the_defects": 0.07, "by_their_mass_alone": 0.0061, "by_their_bonds_alone": 0.06, "in_the_pure_crystal": 2.4}, "2 THz": {"by_the_defects": 0.29, "by_their_mass_alone": 0.02, "by_their_bonds_alone": 0.26, "in_the_pure_crystal": 4.1}, "3 THz": {"by_the_defects": 2.5, "by_their_mass_alone": 0.12, "by_their_bonds_alone": 2.3, "in_the_pure_crystal": 13}, "4 THz": {"by_the_defects": 15, "by_their_mass_alone": 0.68, "by_their_bonds_alone": 15, "in_the_pure_crystal": 33}, "6 THz": {"by_the_defects": 53, "by_their_mass_alone": 3.7, "by_their_bonds_alone": 48, "in_the_pure_crystal": 29}}}, "lowest_resonance": "none up to 7.8 THz, below which over 90% of the pure crystal's heat is carried", "the_guest's_neighbours": [{"to": "4 N", "distance_Å": 1.81, "stretching_constant_eV_per_Å2": 10.1}], "Ga's_neighbours_in_the_pure_crystal": [{"to": "4 N", "distance_Å": 1.95, "stretching_constant_eV_per_Å2": 7.9}], "principal_stiffnesses_against_moving_that_atom_alone_eV_per_Å2": {"Co": [22.9, 23.2, 23.2], "Ga in the pure crystal": [17.7, 18.4, 18.4]}}}, "agreement": "At 300 K, 1e20 of these defects per cm³ lower the mean conductivity by 34% in r²SCAN, 33% in HSE06 and 33% in PBEsol. So the methods agree closely on the added resistivity, whose largest value is 1.05 times the smallest. Beside that of the Ga that it replaces, the guest's mean stiffness is 27% higher in r²SCAN, 36% higher in HSE06 and 27% higher in PBEsol. In every method the change of the bonds alone scatters more than that of mass. None of them has a resonance in the range that was searched.", "structure": {"host": {"cell_in_Å": {"r²SCAN": {"a": 3.189, "c": 5.193}, "HSE06": {"a": 3.184, "c": 5.18}, "PBEsol": {"a": 3.181, "c": 5.182}}, "sites_in_r²SCAN": [["Ga", "2b", 0.3333, 0.6667, 0.0], ["N", "2b", 0.3333, 0.6667, 0.3768]], "starting_structure": "a calculated one from the Materials Project"}, "the_guest's_place_in_r²SCAN_as_fractions_of_the_cell": [0.332, 0.666, 0.998], "nearby_atoms_in_r²SCAN_in_Å_from_the_guest_with_x_along_a_and_y_in_the_plane_of_a_and_b": [["Co", 0.0, 0.0, 0.0], ["N", 0.0, 0.0, 1.82], ["N", 1.49, -0.85, -0.59], ["N", 0.01, 1.72, -0.59], ["N", -1.49, -0.86, -0.59], ["Ga", 1.58, -0.91, -2.63], ["Ga", 0.0, 1.88, 2.6], ["Ga", 0.0, 1.82, -2.63], ["Ga", -3.2, 0.04, 0.03], ["Ga", -1.62, -0.94, 2.6], ["Ga", -1.58, -0.91, -2.63], ["Ga", -1.57, -2.79, 0.03], ["Ga", 1.63, -0.94, 2.6], ["Ga", -1.62, 2.76, 0.03], ["Ga", 1.58, -2.79, 0.03], ["Ga", 3.21, 0.04, 0.03], ["Ga", 1.64, 2.76, 0.03], ["N", 0.0, 0.0, -3.25]]}, "notes": {"on all the methods": ["These values are for this defect alone, spread at random, with no clusters or precipitates. The higher concentrations may be far more than the crystal can dissolve.", "A charged defect comes with free carriers or with other defects that balance its charge, and their own scattering is left out, as is any heat that carriers conduct. For a shallow dopant, the free carriers can scatter more than the dopant does.", "The charge's pull on the ions is included only within the supercell. In 16 tests in r²SCAN, carrying it on to 11 Å by Coulomb's law typically raised the added resistivity by about 10% (from −4 to +21%), so it's probably a little low here, unless other charges screen that pull. The rates at the lowest frequencies typically rose by half, and at most nearly threefold, while some others fell. In 56 more tests it moved the lowest resonance by over 10% in about a tenth, and at most by a factor of two.", "Spin–orbit coupling is left out.", "In r²SCAN, the added resistivity at 1e20 per cm³ changes by 1.5% without the finest mesh of wavevectors, by relaxation times, and by 23% if the second neighbours' own force constants come from the strain alone. So the change in the bonds reaches far, and some of it probably lies beyond the atoms that were moved.", "In the small supercell, one k-point leaves a force of up to 0.17 eV/Å in r²SCAN on the structure that was relaxed with several. So the defect feels its periodic images strongly there, and the other methods' differences from r²SCAN are less sure.", "The pure crystal's own force constants and scattering rates were calculated once beforehand, in 599 core-hours, which the runs below leave out.", "VASP prints its BRMIX warning once in a charged cell's first, rough run, since that starts from neutral atoms' density. That one is harmless."]}, "run_times": ["r²SCAN relaxation in VASP, 3 runs (72 to 192 atoms): 657 to 2,653 s each on 32 vCPUs (AMD EPYC, Intel Xeon).", "r²SCAN relaxation in VASP (72 atoms): 251 s on 16 vCPUs (AMD EPYC).", "r²SCAN force constants in VASP, 2 runs (72 atoms): 1,541 to 2,137 s each on 16 vCPUs (Intel Xeon).", "the change in the force constants, and the supercell's stability, 4 runs: 2 s each on 4 vCPUs (AMD EPYC, Intel Xeon).", "r²SCAN force constants in VASP, 3 runs (192 atoms): 2,863 to 6,337 s each on 32 vCPUs (AMD EPYC, Intel Xeon).", "the T-matrix, and the Boltzmann equation in phono3py, 3 runs: 221 to 279 s each on 16 vCPUs (AMD EPYC).", "the scattering's phase shifts, for any resonances, 3 runs: 61 to 71 s each on 16 vCPUs (AMD EPYC).", "HSE06 relaxation in VASP (72 atoms): 2,912 s on 32 vCPUs (Intel Xeon).", "HSE06 force constants in VASP, 3 runs (72 atoms): 5,980 to 11,476 s each on 32 vCPUs (AMD EPYC).", "PBEsol relaxation in VASP (72 atoms): 340 s on 16 vCPUs (Intel Xeon).", "PBEsol force constants in VASP (72 atoms): 1,329 s on 16 vCPUs (Intel Xeon)."]}